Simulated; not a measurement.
{"formula": "Ce2NCl3", "space_group": "Ibam", "property": "magnetic ordering temperature, exchange couplings and magnons", "method": {"name": "r²SCAN+U (U = 1 eV on Ce) fit to collinear orders' energies, with a classical Monte Carlo", "program": "The DFT code and UppASD 6.0.2", "known_error": "Our tests had too few crystals with such spins to give its error."}, "notes": ["These values belong to the calculated collinear order, which may well not be the real one, and another order would have others.", "The couplings are from the energies of collinear orders, with the relaxed crystal held. 20 runs were made, in cells of up to 24 atoms. The k-meshes have 16 to 32 points.", "The Curie–Weiss temperature is much rougher than an ordering temperature, and can have the wrong sign where couplings compete.", "With the same couplings, quantum spins S would have mean-field and Curie–Weiss temperatures (S + 1)/S times as large as these classical ones.", "With a U the couplings and magnons may still be too strong. Classical spins order too low, which can hide that in the temperature.", "The remaining notes are on the crystal's structure and ground state.", "In our tests on UO₂, CeO₂ and CeF₃, the gap in r²SCAN+U was about 1 to 3 eV too narrow (against the measured gaps in Chen and Kaltsoyannis, J. Phys. Chem. C 126, 11426, 2022; Lukens et al., Chemical Science, 2023; and Itoh et al., Journal of Luminescence, 2009).", "r²SCAN+U can choose the wrong magnetic order, or give one to a crystal that really has none."], "caution": "The crystal's structure or ground state is in some doubt; see the notes after the results.", "values": {"neel_temperature_K": null}, "structure": {"cell": {"a": 6.892, "b": 13.721, "c": 6.112}, "sites": [["Ce", "8j", 0.1756, 0.0935, 0], ["N", "4a", 0, 0, 0.25], ["Cl", "4b", 0.5, 0, 0.25], ["Cl", "8j", 0.1851, 0.8021, 0]], "relaxed_in": "r²SCAN+U (U = 1 eV on Ce)", "starting_structure": "a measured one from the Crystallography Open Database"}, "ground_state": {"method": "r²SCAN+U", "program": "dft", "energy_above_hull_meV_per_atom": 0, "magnetic_order": "antiferromagnetic", "kind_of_order_is_decided_in_this_method": false}, "notes_on_the_results": {"notes": ["Because of the f moments of Ce, none of the figures below is given as a value.", "They are fitted to E = −Σ J e·e over pairs of unit vectors, so a positive J favours parallel spins. There are 11 couplings, out to 7.1 Å, which take in those of longer bonds. Of the couplings, 3 are too small to tell from none, and taken as none. The fit misses the energies by 0.00 meV per spin, where those energies span 0.73 meV per spin. The spins are Ce 1.0 μB, by the orders' net moments. Spin–orbit coupling is left out, and the functional describes the f moments of Ce badly, so what follows may be far from the truth.", "The chief couplings in meV, each with the first atom's number of such neighbours and how their spins lie: Ce–Ce −0.22 (1 at 3.53 Å, opposed), −0.21 (2 at 3.90 Å, opposed), −0.11 (2 at 3.99 Å, parallel), −0.03 (1 at 5.16 Å, opposed), −0.01 (2 at 5.37 Å, opposed), +0.01 (2 at 5.42 Å, opposed), +0.04 (2 at 5.51 Å, parallel), +0.01 (2 at 6.94 Å, opposed).", "All of one atom's couplings add up to: Ce +0.51 meV. In such a sum each counts as positive where it favours this order. In the model, parallel spins lie 0.65 meV per spin above this order, with the structure held.", "In the model this order is stable against every small turn, so no spiral, canting or other order lies lower.", "In a classical Monte Carlo (UppASD) it orders at 0.78 K, against 2.0 K in mean field. In one direction its order has next to no stiffness, since its layers or chains are hardly coupled or since couplings cancel, and a lone layer or chain of such spins never quite orders. So the Monte Carlo's figure is only an estimate: the temperature at which the order spreads across the finite sample that was simulated, or across one of its layers. Whether and where the real crystal orders would depend on its anisotropy and on quantum fluctuations, which are left out. Couplings that oppose this order cancel 33% of those that favour it. The Monte Carlo's figure is sensitive to errors in that share. The Curie–Weiss temperature is −3.1 K.", "Magnons, by UppASD's linear spin-wave theory without anisotropy: their band is 1.0 meV wide, and long waves travel at 0.34 km/s in the fastest direction and 0.08 in the slowest.", "The remaining notes are on the crystal's structure and ground state.", "The magnetic order is undecided, since the lowest states are too close to rank with confidence.", "The gap depends on the order: in r²SCAN+U and on the same k-points, another state, with a net moment of 1.0 μB per formula unit, has a gap that is 0.13 eV narrower."]}, "run_times": {"this_property": ["r²SCAN+U single point, 12 runs (spin-polarised): from 49 s (12 atoms, 32 k-points) to 3.0 min (24 atoms, 16 k-points) on 4 vCPUs (AMD EPYC), summing to 24 min.", "r²SCAN+U single point, 8 runs (24 atoms, 25 k-points, spin-polarised): 30 to 68 s each on 16 vCPUs (AMD EPYC), summing to 6.5 min.", "UppASD, classical Heisenberg Monte Carlo temperature scan with the model's ground state and spin waves (4 spins and 28 couplings per cell, supercells of some thousands of spins): 19 s on 16 vCPUs (Intel Xeon).", "Together these used 3.5 vCPU-hours."]}}